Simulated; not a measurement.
{"formula": "K2Mn2(P2O7)F2", "space_group": "Pbcn", "property": "Bader charges", "method": {"name": "r²SCAN+U (U = 1.7 eV on Mn), with Bader's analysis of the density", "program": "our DFT code", "known_error": "In our tests on over 100 crystals, our DFT code's and VASP's mean charges of an element differed by 0.01 e in the median, and by about 0.3 e at most, in perchlorates, where our DFT code's match a calculation with all the electrons."}, "notes": ["Sites are numbered by element in the order of the structure's list, and are given only where an element's atoms differ by 0.05 e or more.", "A Bader charge is not an oxidation state: in a salt it's usually smaller, and in an alloy it also counts how the atoms share the space.", "Our own script averages the atoms' charges, and gives any maximum of the density on a bond between two like atoms of a non-metal or metalloid to those atoms.", "The remaining notes are on the crystal's structure and ground state.", "In our tests on oxides of divalent Mn or Ni, the gap in r²SCAN with a U was mostly too narrow, by up to 1.8 eV.", "r²SCAN+U can choose the wrong magnetic order, or give one to a crystal that really has none."], "caution": "The crystal's structure or ground state is in some doubt; see the notes after the results.", "values": {"mean_charges_e": {"K": 0.9, "Mn": 1.62, "P": 3.85, "O": -1.58, "F": -0.84}, "charges_of_unlike_sites_e": {"O1": -1.62, "O2": -1.57, "O3": -1.57, "O4": -1.57}, "mean_basin_volumes_Å3": {"K": 20.1, "Mn": 10.0, "P": 2.9, "O": 16.2, "F": 14.0}}, "structure": {"cell": {"a": 6.903, "b": 11.308, "c": 10.636}, "sites": [["K", "8d", -0.0022, 0.3257, 0.0632], ["Mn", "4a", 0, 0, 0], ["Mn", "4c", 0, 0.8339, 0.25], ["P", "8d", 0.2156, 0.4219, 0.7499], ["O", "4c", 0, 0.5184, 0.25], ["O", "8d", 0.1738, 0.014, 0.8272], ["O", "8d", 0.1996, 0.3024, 0.8144], ["O", "8d", 0.2224, 0.0871, 0.1137], ["F", "8d", 0.1221, 0.1551, 0.5721]], "relaxed_in": "r²SCAN+U (U = 1.7 eV on Mn)", "starting_structure": "a measured one from the Crystallography Open Database"}, "ground_state": {"method": "r²SCAN+U", "program": "our DFT code", "energy_above_hull_meV_per_atom": 0, "magnetic_order": "antiferromagnetic", "kind_of_order_is_decided_in_this_method": false}, "notes_on_the_results": {"notes": ["The remaining notes are on the crystal's structure and ground state.", "The magnetic order is undecided, since the lowest states are too close to rank with confidence."]}, "run_times": {"this_property": ["Our DFT code, r²SCAN+U single point with Bader charges (60 atoms, 54 k-points, spin-polarised): 3.1 min on 16 vCPUs (AMD EPYC)."]}}